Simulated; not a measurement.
{"molecule": "RuBr2", "what": "How ruthenium dibromide ionises, takes up an electron and breaks into ions, in the gas", "formula": "Br2Ru", "about": "Each species is calculated as one molecule in vacuum, in its lowest form found. Molecules are chosen to fill series, and some have never been made.", "series": ["The ions of MBr2, in the gas", "The ions of RuBrX, in the gas", "The ions of RuX2, in the gas", "The ions of RuOₙBr2, in the gas", "The ions of Ru(allyl)₂₋ₙBrₙ, in the gas", "The ions of RuClₙBr2, in the gas", "The ions of RuCl₂₋ₙBrₙ, in the gas", "The ions of RuBrₙ, in the gas", "The ions of RuBr2(CO)ₙ, in the gas", "Ions by the loss of Br from MBr2, in the gas", "Ions by the loss of Br from RuBrX, in the gas", "Ions by the loss of X from RuBrX, in the gas", "Ions by the loss of X from RuX2, in the gas", "Ions by the loss of Br from RuOₙBr2, in the gas", "Ions by the loss of Br from RuClₙBr2, in the gas", "Ions by the loss of Br from RuBrₙ, in the gas", "Ions by the loss of Br from RuBr2(CO)ₙ, in the gas"], "method": {"program": "PySCF 2.15.1, with density fitting. Our own code converges most of its orbitals, by direct minimisation, moves the atoms, and does some of its sums in a faster order.", "structures": "Relaxed in ωB97X-D3(BJ) and def2-TZVP (def2-SVP on C and H past 12 atoms), with core potentials beyond Kr, and with diffuse s and p functions for an anion. Differences of its forces gave the harmonic vibrations. Hirshfeld's charges and spins rest on spherical, spin-restricted Hartree–Fock atoms in their ground configurations, with fractional fillings.", "search": "A neutral's shapes, conformers and spins were searched with the learned potential OrbMol-v2, and then with DFT. Each ion was relaxed in its likely spins, first in def2-SVP, from the neutral's structure, from forms that the potential proposed and, with up to 8 atoms, from stretched and bent ones. It's the lowest form that any start reached, even if its bonds changed. Other isomers weren't searched for, and may lie lower.", "energies": "Differences of single points on those structures, with all electrons and scalar relativity (X2C), in x2c-TZVPPall with diffuse s, p and d functions (on H, x2c-TZVPall with a diffuse s). Each electronic state is the lowest found in ωB97X-D3(BJ), and the other methods start from it. Open shells are unrestricted, and so is a singlet where that was found to lower it. The main method is ωB97M-V, whose VV10 term is added after convergence, and B2GP-PLYP is a double hybrid. Each species has the spin that is lowest in ωB97M-V, unless all three other functionals put another lower. PBE0, and r²SCAN more so, tend to spread a hole or an extra electron too widely, which makes such ions too stable. An anion counts only if it holds its electron, in ωB97M-V and at its own structure, since the energy of one that doesn't depends on the basis.", "CCSD(T)": "On BHandHLYP's determinant of the same state, in x2c-QZVPPall with diffuse s to f functions (on H, x2c-TZVPPall with diffuse s and p). The empty orbitals are cut to the natural ones with fillings over about 10⁻⁴, and MP2 adds the rest. The valence is correlated, with the outer core of groups 1 to 12 and the filled d shell of groups 13 and 14. It isn't extrapolated to a complete basis.", "shared_terms": "Every method's value includes the same spin–orbit shift, from two-component X2C with Boettger's screening, in a split-valence basis, with 30% exact and 70% non-collinear Slater exchange, whose spin part is scaled where a transition metal's spin would otherwise change. In tests that scaling itself lowered a state by up to 0.14 eV (2% of an ionisation energy), and which states had it isn't recorded. The shift can also miss much of a degenerate level's lowering, which matters most in small radicals of heavy metals. Adiabatic values and thresholds are for 0 K, with the same unscaled zero-point energies. Vertical ones have none. An affinity is positive where the anion lies below the neutral.", "neutrals_whose_search_was_refined_in_PBE0-D3(BJ)_in_dft": ["RuBr2", "RuBr"]}, "checks_against_measurements": ["On 24 measured vertical ionisation energies of transition metals' compounds (d⁰ and d¹⁰ halides and oxides, metallocenes and two carbonyls), ωB97M-V is off by a mean of 0.22 eV (2.3%), which passes the limit of 5% that was set beforehand, as do its trends. It had no case like this one, so this counts as unchecked.", "On 23 measured adiabatic ionisation energies of transition metals' compounds (small oxides, carbonyls, Cp compounds and three monofluorides), ωB97M-V is off by a mean of 0.22 eV (2.9%), which passes the limit of 5% that was set beforehand, as do its trends. It had no case like this one, so this counts as unchecked.", "On 36 measured adiabatic electron affinities of transition metals' compounds (mostly oxides and carbonyls, with only two halides), ωB97M-V is off by a mean of 0.20 eV (9.8%), which passes the limit of 12% that was set beforehand, as do its trends. It had no case like this one, so this counts as unchecked.", "On 14 measured vertical detachment energies (two thirds of them of metal halides' closed-shell anions), ωB97M-V is off by a mean of 0.13 eV (2.7%), but that is too few to judge. It gave no value for 1 more. Its mean signed error is -2.0%, and its largest is 0.22 eV. Its differences between related molecules are 17% off, and 5 of the 5 that are clearly not zero have the right sign. The other methods' mean errors are PBE0-D3(BJ) 11.1% on 14, r²SCAN-D4 15.0% on 14, B2GP-PLYP-D3(BJ) 5.4% on 14, CCSD(T) 1.2% on 14.", "On 16 measured thresholds of dissociative ionisation (of halomethanes, three hydrides and three carbonyls), ωB97M-V is off by a mean of 0.25 eV (2.1%), which passes the limit of 3% that was set beforehand, as do its trends. It had no case like this one, so this counts as unchecked.", "Vertical affinities and the other thresholds have no check of their own."], "check_of_the_search": "120 of these molecules, of up to 25 atoms, were drawn at random and calculated again from other starts, with twice the search. Of 63 main-group ones, 59 kept their ionisation energies and adiabatic affinity within 0.05 eV (about 0.5% of an ionisation energy), and in 1 a value changed by over 0.2 eV or only one search found the ion. Of 57 with a transition metal, 54 kept their ionisation energies and adiabatic affinity within 0.05 eV (about 0.5% of an ionisation energy), and in none a value changed by over 0.2 eV or only one search found the ion.", "check_in_a_second_code": "Psi4 1.11 repeated ωB97M-V's single points for 56 small molecules drawn at random, from its own first guess and with no search for the electronic state. Of 99 adiabatic ionisation energies and affinities, 88 agree within 0.02 eV (about 0.2% of an ionisation energy, or 1% of an affinity), and 9 differ by over 0.1 eV. In 8 of those Psi4's total energies are the higher, as they would be if it stopped in a higher state. The median difference is 0.3 meV. ", "doubts": ["Some of these results are doubtful; see the notes after them."], "ionisation": {"vertical_ionisation_energy": {"eV": {"ωB97M-V": 9.9, "PBE0-D3(BJ)": 9.49, "r²SCAN-D4": 9.27, "B2GP-PLYP-D3(BJ)": 9.5, "CCSD(T)": 9.58}, "agreement": "They agree on its sign, and span 0.63 eV (6% of ωB97M-V's).", "of_which_eV": {"spin–orbit": 0.0}}, "adiabatic_ionisation_energy": {"eV": {"ωB97M-V": 9.41, "PBE0-D3(BJ)": 9.25, "r²SCAN-D4": 9.03, "B2GP-PLYP-D3(BJ)": 9.21, "CCSD(T)": 9.34}, "agreement": "They agree on its sign, and span 0.38 eV (4% of ωB97M-V's).", "of_which_eV": {"zero-point": 0.01, "spin–orbit": -0.11}}, "the_ion's_relaxation_from_the_neutral's_structure_in_ωB97M-V_eV": -0.39, "the_orbital_that_is_emptied_in_ωB97M-V": {"percent_on": {"Ru 4d": 100}, "rms_radius_Å": 1.0, "without_that_electron_it_is_a": "sextet"}}, "attachment": {"vertical_electron_affinity": {"eV": {"ωB97M-V": 2.82, "PBE0-D3(BJ)": 2.55, "r²SCAN-D4": 2.53, "B2GP-PLYP-D3(BJ)": 2.74, "CCSD(T)": 2.74}, "agreement": "They agree on its sign, and span 0.29 eV (10% of ωB97M-V's).", "of_which_eV": {"spin–orbit": 0.01}}, "adiabatic_electron_affinity": {"eV": {"ωB97M-V": 2.9, "PBE0-D3(BJ)": 2.61, "r²SCAN-D4": 2.58, "B2GP-PLYP-D3(BJ)": 2.8, "CCSD(T)": 2.8}, "agreement": "They agree on its sign, and span 0.32 eV (11% of ωB97M-V's).", "of_which_eV": {"zero-point": 0.01, "spin–orbit": 0.01}}, "anion's_vertical_detachment_energy": {"eV": {"ωB97M-V": 2.95, "PBE0-D3(BJ)": 2.67, "r²SCAN-D4": 2.64, "B2GP-PLYP-D3(BJ)": 2.86, "CCSD(T)": 2.84}, "agreement": "They agree on its sign, and span 0.31 eV (11% of ωB97M-V's).", "of_which_eV": {"spin–orbit": 0.01}}, "the_ion's_relaxation_from_the_neutral's_structure_in_ωB97M-V_eV": -0.08, "the_extra_electron's_orbital_in_the_relaxed_anion_in_ωB97M-V": {"percent_on": {"Ru 4d": 60, "Ru 5s": 33, "Br 4p": 6}, "rms_radius_Å": 1.6, "without_that_electron_it_is_a": "quintet"}}, "breaking": {"a_threshold_is": "The least energy that an electron has to bring, for two parts at rest in their lowest forms. An ion can appear later than that, since no barrier or rate of breaking is calculated, and attachment happens only at the molecule's resonances, which aren't calculated either. A negative threshold means that the step gives out energy. To break a bond into neutrals or an ion pair, an electron usually has to excite the molecule first, which can take several eV more than the energy given. Only the breaks that are listed were calculated, and another, such as one within a ligand or the loss of H2 or HX, may need less.", "breaks": [{"parts": [{"species": "RuBr", "name": "ruthenium monobromide", "spins": {"RuBr": "quartet", "RuBr⁺": "quintet", "RuBr⁻": "quintet"}, "in_ωB97M-V_eV": {"adiabatic ionisation energy": 8.24, "adiabatic electron affinity": 1.27}}, {"species": "Br", "name": "bromine atom", "spins": {"Br": "doublet", "Br⁺": "triplet", "Br⁻": "singlet"}, "in_ωB97M-V_eV": {"adiabatic ionisation energy": 11.71, "adiabatic electron affinity": 3.23}}], "thresholds": [{"bond dissociation energy at 0 K": "RuBr2 → RuBr + Br", "eV": {"ωB97M-V": 3.09, "PBE0-D3(BJ)": 3.38, "r²SCAN-D4": 3.62, "B2GP-PLYP-D3(BJ)": 3.3, "CCSD(T)": 3.4}, "agreement": "They agree on its sign, and span 0.53 eV (17% of ωB97M-V's).", "of_which_eV": {"zero-point": -0.02, "spin–orbit": -0.32}}, {"dissociative ionisation": "e⁻ + RuBr2 → RuBr⁺ + Br + 2 e⁻", "eV": {"ωB97M-V": 11.33, "PBE0-D3(BJ)": 11.44, "r²SCAN-D4": 11.57, "B2GP-PLYP-D3(BJ)": 11.39, "CCSD(T)": 11.45}, "agreement": "They agree on its sign, and span 0.24 eV (2% of ωB97M-V's).", "of_which_eV": {"zero-point": -0.02, "spin–orbit": -0.15}, "dissociation_energy_of_RuBr2⁺_into_these_in_ωB97M-V_eV": 1.91}, {"dissociative ionisation": "e⁻ + RuBr2 → RuBr + Br⁺ + 2 e⁻", "eV": {"ωB97M-V": 14.8, "PBE0-D3(BJ)": 15.13, "r²SCAN-D4": 15.43, "B2GP-PLYP-D3(BJ)": 14.97, "CCSD(T)": 15.08}, "agreement": "They agree on its sign, and span 0.63 eV (4% of ωB97M-V's).", "of_which_eV": {"zero-point": -0.02, "spin–orbit": -0.37}, "dissociation_energy_of_RuBr2⁺_into_these_in_ωB97M-V_eV": 5.39}, {"dissociative attachment": "e⁻ + RuBr2 → RuBr⁻ + Br", "eV": {"ωB97M-V": 1.82, "PBE0-D3(BJ)": 2.03, "r²SCAN-D4": 2.09, "B2GP-PLYP-D3(BJ)": 1.89, "CCSD(T)": 1.82}, "agreement": "They agree on its sign, and span 0.27 eV (15% of ωB97M-V's).", "of_which_eV": {"zero-point": -0.03, "spin–orbit": -0.16}, "dissociation_energy_of_RuBr2⁻_into_these_in_ωB97M-V_eV": 4.72}, {"dissociative attachment": "e⁻ + RuBr2 → RuBr + Br⁻", "eV": {"ωB97M-V": -0.14, "PBE0-D3(BJ)": 0.12, "r²SCAN-D4": 0.29, "B2GP-PLYP-D3(BJ)": 0.07, "CCSD(T)": 0.14}, "agreement": "They disagree on its sign, and span 0.43 eV (307% of ωB97M-V's).", "of_which_eV": {"zero-point": -0.02, "spin–orbit": -0.16}, "dissociation_energy_of_RuBr2⁻_into_these_in_ωB97M-V_eV": 2.76}, {"ion pair": "e⁻ + RuBr2 → RuBr⁺ + Br⁻ + e⁻", "eV": {"ωB97M-V": 8.1, "PBE0-D3(BJ)": 8.18, "r²SCAN-D4": 8.24, "B2GP-PLYP-D3(BJ)": 8.15, "CCSD(T)": 8.19}, "agreement": "They agree on its sign, and span 0.14 eV (2% of ωB97M-V's).", "of_which_eV": {"zero-point": -0.02, "spin–orbit": 0.01}}]}], "notes": ["In ωB97M-V the lowest dissociative ionisation here is e⁻ + RuBr2 → RuBr⁺ + Br + 2 e⁻, at 11.33 eV. It's the lowest in the other methods too.", "In ωB97M-V the lowest dissociative attachment here is e⁻ + RuBr2 → RuBr + Br⁻, at -0.14 eV. It's the lowest in the other methods too."]}, "structures": [{"species": "RuBr2", "spin": "quintet", "⟨S²⟩_in_ωB97M-V": 6.01, "spins_relaxed": ["triplet", "quintet"], "in_ωB97X-D3(BJ)": {"parts": [{"part": "Ru", "count": 1, "Hirshfeld_charge_e": 0.49, "Hirshfeld_spin": 3.44}, {"part": "Br", "count": 2, "distances_Å": {"Ru–Br": 2.37}, "Hirshfeld_charge_e": -0.24, "Hirshfeld_spin": 0.28}], "angles_degrees": {"Br–Ru–Br": [180]}, "zero_point_energy_eV": 0.04, "harmonic_wavenumbers_cm⁻¹": "44 45 226 335", "atoms_Å": "Ru 0.000 0.000 0.000; Br 2.196 -0.175 0.873; Br -2.196 0.175 -0.873"}}, {"species": "RuBr2⁺", "spin": "quartet", "⟨S²⟩_in_ωB97M-V": 3.78, "spins_relaxed": ["doublet", "quartet", "sextet"], "electronic_energies_of_other_low_spins_over_this_one_eV": {"sextet": {"ωB97M-V": 0.16, "PBE0-D3(BJ)": 0.0, "r²SCAN-D4": -0.02, "B2GP-PLYP-D3(BJ)": 0.02}}, "starts_relaxed": {"by the learned potential": 48, "by DFT": 18}, "in_ωB97X-D3(BJ)": {"parts": [{"part": "Ru", "count": 1, "Hirshfeld_charge_e": 0.73, "Hirshfeld_spin": 2.44}, {"part": "Br", "count": 2, "distances_Å": {"Ru–Br": 2.241}, "Hirshfeld_charge_e": 0.13, "Hirshfeld_spin": 0.28}], "angles_degrees": {"Br–Ru–Br": [106]}, "zero_point_energy_eV": 0.048, "harmonic_wavenumbers_cm⁻¹": "79 337 362", "atoms_Å": "Ru 0.000 0.000 0.000; Br 1.476 -1.474 0.820; Br -1.823 -1.199 -0.513"}}, {"species": "RuBr2⁻", "spin": "quartet", "⟨S²⟩_in_ωB97M-V": 3.76, "spins_relaxed": ["doublet", "quartet"], "starts_relaxed": {"by the learned potential": 48, "by DFT": 12}, "in_ωB97X-D3(BJ)": {"parts": [{"part": "Ru", "count": 1, "Hirshfeld_charge_e": -0.06, "Hirshfeld_spin": 2.75}, {"part": "Br", "count": 2, "distances_Å": {"Ru–Br": 2.443}, "Hirshfeld_charge_e": -0.47, "Hirshfeld_spin": 0.13}], "angles_degrees": {"Br–Ru–Br": [179]}, "zero_point_energy_eV": 0.035, "harmonic_wavenumbers_cm⁻¹": "56 57 182 272", "atoms_Å": "Ru 0.000 0.000 0.000; Br 2.255 -0.179 0.923; Br -2.267 0.165 -0.896"}}], "notes_on_the_results": {"doubts": ["The spin–orbit shift, which is only rough for a transition metal's ions, is 0.37 eV for e⁻ + RuBr2 → RuBr + Br⁺ + 2 e⁻ (and over 0.3 eV for 1 more threshold).", "The methods disagree on the spin of RuBr2⁺: the sextet is lower in r²SCAN-D4, by up to 0.02 eV. The relaxed RuBr2⁺ is taken as the quartet in every method."]}, "run_times": ["ωB97X-D3(BJ) relaxations of a neutral species, with its vibrations, and its single points in four functionals and with spin–orbit coupling, and its ions at that structure, its Hartree–Fock orbitals and its dipole in small fields, in PySCF, 3 runs (1 to 3 atoms): 18 to 1,084 s each on 4 vCPUs (AMD EPYC).", "CCSD(T) in a quadruple-zeta basis, in PySCF, 9 runs (2 to 3 atoms): 85 to 814 s each on 8 vCPUs (AMD EPYC, Intel Xeon).", "search over the ions' shapes, conformers and spins, with the learned potential OrbMol-v2 (3 atoms): 19 s on 4 vCPUs (Intel Xeon).", "ωB97X-D3(BJ) relaxations of a cation, with its vibrations, and its single points in four functionals and with spin–orbit coupling, in PySCF, 3 runs (1 to 3 atoms): 17 to 1,507 s each on 4 vCPUs (AMD EPYC).", "ωB97X-D3(BJ) relaxations of an anion, with its vibrations, and its single points in four functionals and with spin–orbit coupling, in PySCF, 3 runs (1 to 3 atoms): 22 to 740 s each on 4 vCPUs (AMD EPYC, Intel Xeon).", "CCSD(T) in a quadruple-zeta basis, in PySCF, 3 runs (1 atoms): 13 to 16 s each on 4 vCPUs (AMD EPYC)."]}